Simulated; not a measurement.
{"formula": "K4H3Cl", "space_group": "Cmmm", "property": "orbital make-up of the electronic states", "method": {"name": "r²SCAN+rVV10, with Löwdin's projections of the states", "program": "our DFT code", "known_error": "In our tests on 61 crystals, our DFT code and VASP agreed within 0.05 eV on a centre and 1 point on a share nine times in ten, but another choice of orbitals often changes a share by 10 to 60% of itself, and typically moves a centre by 0.1 eV, or by 0.3 for an early metal's d and 0.7 for a metal's p."}, "notes": ["Our DFT code projects the states on free atoms' orbitals, made orthogonal by Löwdin's method, and our own script averages over energy, so counts and shares are approximate.", "A shell's centre is the mean energy of the middle 80% of its filled states, over all its element's atoms, and its marks are the means around their 10% and 90% points. Its count includes its share of the bonds, so a formally empty shell has one too.", "Energies are from the valence-band top, and states are counted down to −12 eV, or −17 for K 3p and Cl 3p. A shell may have gaps between its marks, so its centre is a mean and needn't be a level. Weight in a distant band can pull a mark far out, and the centre too.", "The shares of the highest filled and the lowest empty state are means over any states that are degenerate with them. Those within 0.3 eV can differ, since a flatter band nearby can outweigh that state.", "The remaining notes are on the crystal's structure and ground state.", "The gap in r²SCAN+rVV10 is typically 20 to 30% too narrow, by our tests."], "caution": "Some of these results are doubtful; see the notes after them.", "values": {"filled_shells": {"K 3p": {"electrons_per_atom": 6.0, "centre_eV": -12.93, "lower_mark_eV": -13.1, "upper_mark_eV": -12.8}, "H 1s": {"electrons_per_atom": 1.6, "centre_eV": -0.35, "lower_mark_eV": -0.9, "upper_mark_eV": -0.1}, "Cl 3p": {"electrons_per_atom": 5.8, "centre_eV": -2.73, "lower_mark_eV": -2.9, "upper_mark_eV": -2.5}}, "shares_within_0.3_eV_of_the_valence_band_top_percent": {"H 1s": 88, "Cl 3p": 1, "the rest": 12}, "shares_within_0.3_eV_of_the_conduction_band_bottom_percent": {"H 1s": 2, "Cl 3p": 2, "the rest": 96}, "shares_of_the_highest_filled_state_percent": {"H 1s": 95, "the rest": 5}, "shares_of_the_lowest_empty_state_percent": {"Cl 3p": 2, "the rest": 98}}, "structure": {"cell": {"a": 8.257, "b": 11.674, "c": 4.116}, "sites": [["K", "4g", 0.2685, 0, 0], ["K", "4j", 0, 0.2587, 0.5], ["H", "2c", 0.5, 0, 0.5], ["H", "4e", 0.25, 0.25, 0], ["Cl", "2d", 0, 0, 0.5]], "relaxed_in": "r²SCAN+rVV10", "starting_structure": "a calculated one from the Alexandria database"}, "ground_state": {"method": "r²SCAN+rVV10", "program": "our DFT code", "energy_above_hull_meV_per_atom": 18, "magnetic_order": "none"}, "notes_on_the_results": {"notes": ["The highest energy at which K 3p holds most of the states is −12.69 eV, and the next band begins 9.65 eV above that.", "The rest of the states lies in shells that aren't named, such as most elements' outer s, or in no orbital, as between the atoms. At the conduction-band bottom it is so large that the named shells are a poor description. Most metals' empty p shells aren't projected on, so their neighbours' counts and shares take in part of that weight."]}, "run_times": {"this_property": ["Our DFT code, r²SCAN+rVV10 single point with density of states (8 atoms, 96 k-points, 1,134-point k-mesh for the density of states): 8 s on 16 vCPUs (Intel Xeon)."]}}